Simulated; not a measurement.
{"title": "On fluorinated rutile SnO₂(110), with 9.3 F per nm², one Sn atom takes 2 PEt₃", "sort": "ligand addition", "process": "A model of a step in thermal atomic layer etching. Materials and reagents are varied systematically, so this pair needn't be a known or workable etch.", "surface": "fluorinated rutile SnO₂(110), with 9.3 F per nm². The reacting atom is one of the top Sn atoms, chosen for its bonds to F. It starts with 5 O and 1 F as neighbours, of which 1 F is terminal.", "notation": "Each energy is that of its equation's right side less the left, so it's negative where energy is released. What isn't in square brackets is a gas. PEt₃ is triethylphosphine.", "series": [{"series": "On fluorides and fluorinated surfaces, a metal atom takes 2 PEt₃", "what_changes": "the surface", "here": "fluorinated rutile SnO₂(110), with 9.3 F per nm²"}, {"series": "On fluorinated rutile SnO₂(110), with 9.3 F per nm², one Sn atom takes 2 of a neutral base", "what_changes": "the ligand", "here": "PEt₃"}, {"series": "On fluorinated rutile SnO₂(110), with 9.3 F per nm², one Sn atom takes one PEt₃ after another", "what_changes": "their number", "here": 2}], "method": {"slab": "The slab was cut from the bulk crystal, with 4 trilayers, of which the lowest 2 are held. Some of the top layer's O were each exchanged for two F, at places that were sought with the learned potential PET-MAD and ranked in r²SCAN+rVV10. Its back has the same ending, which is held too. For this record DFT relaxed all but the 78 held atoms of the slab's 156 (Sn₄₈O₈₄F₂₄), in a periodic cell of 11.71 by 11.71 Å at 70° (1.29 nm²) that is 35 Å high.", "dft": "Plane-wave PAW DFT in our DFT code, with a cutoff of 570 eV (around which the plane waves fade out), the Γ point alone, Gaussian smearing of 0.02 eV and a dipole correction. Each gas is one molecule in a box, at the same cutoff. Structures were converged on r²SCAN+rVV10's own forces, to 0.03 eV/Å unless a doubt says otherwise, by our optimiser, in which a learned potential only chooses the next point. Each energy is then a single point with a search for lower electronic states, magnetic ones included. The values in HSE06-D3(BJ), rev-vdW-DF2, RPBE and ωB97M-V are such single points on r²SCAN+rVV10's structures, and not those methods' own minima or saddles. RPBE has no dispersion term, so can put a state that dispersion binds, as it does a large adsorbed molecule, far too high.", "search": "Each changed surface was searched with the potential PET-MAD-S 1.6, learned from r²SCAN without spin, with D3(BJ) added, in 768 relaxations from random starts, short hot dynamics, ligands placed anew and hops of anions. Only forms in which every ligand is whole and bonded to the reacting atom, and no other metal atom has moved by over 1.6 Å, were counted. Those counts include a deeper search, from new starts and with more moves of anions, for the surface without its Sn atom and 4 F. The vacancy was also searched without the limit on moves, which gained 0.1 eV at most. Molecules' shapes and spins were searched with the learned potential OrbMol-v2. DFT relaxed the lowest one or few of each, and its own lowest is given. A lower form may exist."}, "known_errors": ["This sort of step hasn't been checked against measurements on surfaces.", "A search with twice the effort and another seed led DFT to a form of one of the changed surfaces over 0.1 eV lower in 11 of 46 repeated cases (by up to 1.33 eV). Those repeats were made without any deeper search. On halides, slabs with 1.5 to 2.1 times the atoms changed 12 cases' energies by 0.076 eV on average (2.1% of their mean size), and by at most 0.22. VASP, on the same structures and where it found the same total moments, changed 26 cases' energies by 0.035 eV on average (1.3% of their mean size), and by at most 0.18. A finer k-mesh changed 24 cases' energies by 0.007 eV on average (0.2% of their mean size), and by at most 0.08.", "With two or more ligands on the atom, one search alone can miss a far lower form. ", "Molecules and crystals passed our check of the changes between like cases, against measured or tabulated enthalpies, which include the vibrations that these energies lack. r²SCAN+rVV10's mean errors, with their shares of the enthalpies' mean size, were 0.17 eV (5%) for 19 sublimations of halides, 0.10 eV (9%) for 13 gaseous dimers and adducts, 0.31 eV (33%) for 9 gas reactions that each exchange two to four F for Cl (half of it from InF₃ alone) and 0.33 eV (35%) for 4 reactions that form gaseous acetylacetonates. In the first two groups its values mostly lie above the enthalpies. On r²SCAN+rVV10's structures the four shares were 4, 8, 50 and 52% in HSE06-D3(BJ); 11, 10, 39 and 46% in rev-vdW-DF2; 43, 42, 41 and 53% in RPBE; 4, 5, 35 and 24% in ωB97M-V.", "Energies are electronic ones, extrapolated to no smearing, with no zero-point, thermal or entropy terms and no spin–orbit coupling. They hold for this slab and coverage, and the slab's size wasn't varied for this case.", "These are differences between minima. No barrier was calculated, nor any decomposition of the ligands, and each gas is the one written molecule, though some would condense or form larger ones."], "doubts": ["Binding on this face changes with the number of layers. On the bare slab, split water is bound about 0.1 eV (6%) more weakly than with five or six."], "values": [{"quantity": "energy for the atom to leave as its plain halide", "definition": "[the starting surface] → [the surface without its Sn atom and 4 F] + SnF₄", "eV": {"r²SCAN+rVV10": 5.96, "HSE06-D3(BJ)": 5.73, "rev-vdW-DF2": 4.69, "RPBE": 2.67, "ωB97M-V": 5.98}, "agreement": "The 4 methods with dispersion agree on the sign, and span 1.29 eV, or 22% of r²SCAN+rVV10's value. RPBE, without dispersion, has the same sign as r²SCAN+rVV10."}, {"quantity": "energy of the whole removal from this site", "definition": "[the starting surface] + 2 PEt₃ → [the surface without its Sn atom and 4 F] + SnF₄(PEt₃)₂", "eV": {"r²SCAN+rVV10": 2.9, "HSE06-D3(BJ)": 2.85, "rev-vdW-DF2": 2.01, "RPBE": 0.97, "ωB97M-V": 3.21}, "agreement": "The 4 methods with dispersion agree on the sign, and span 1.20 eV, or 41% of r²SCAN+rVV10's value. RPBE, without dispersion, has the same sign as r²SCAN+rVV10."}], "notes": ["In 144 relaxations, from the site as it was prepared, the potential found no minimum for the Sn atom with 1 PEt₃ on it, or for a state on the way to it. Most often a ligand broke up or bonded to another atom than a metal's. So the values that need it aren't given.", "In 144 relaxations, from the site as it was prepared, the potential found no minimum for the Sn atom with 2 PEt₃ on it, or for a state on the way to it. Most often a ligand broke up or bonded to another atom than a metal's. So the values that need it aren't given."], "states": {"about": "All of these are r²SCAN+rVV10's, unless a key names another method. An atom's number is its place in the cell, and a bonded neighbour is any atom within about 1.3 times the sum of the covalent radii. A slab's gap and edges are those of the whole thin slab at its k-points, surface states and underside included, so they aren't the material's own. Where a molecule has no bound empty level, its LUMO is a state of its box. The dipole is the whole cell's, and is positive where its positive end is on top. Numbers differ from state to state. Positions are those of the reacting atom, its ligands and their bonded neighbours, or of the atoms around a vacancy, with the vacuum along +z.", "each": [{"state": "the starting surface", "formula": "Sn₄₈O₈₄F₂₄", "bonded_neighbours_Å": {"Sn139": "F151 1.90, O109 2.09, O123 2.09, O131 2.09, O127 2.09, O121 2.09"}, "bonds_that_tie_it_to_the_surface_Å": {"Sn139": [2.09, 2.09, 2.09, 2.09, 2.09]}, "bader_charges_e": {"Sn139": 2.65}, "gap_eV": {"r²SCAN+rVV10": 2.17, "HSE06-D3(BJ)": 3.29}, "band_edges_from_the_vacuum_eV": {"r²SCAN+rVV10": {"highest_filled": -9.93, "lowest_empty": -7.76}, "HSE06-D3(BJ)": {"highest_filled": -10.93, "lowest_empty": -7.64}}, "dipole_e_Å": -0.01, "positions_Å": "O109 7.16 0.92 16.07; O121 9.24 0.74 18.04; O123 6.62 -1.09 18.04; O127 5.08 1.10 18.04; O131 7.70 2.94 18.04; Sn139 7.16 0.92 18.15; F151 7.16 0.92 20.05"}, {"state": "PEt₃", "formula": "PC₆H₁₅", "other_starts_relaxed_by_dft_lie_higher_by_eV": [0.1], "bader_charges_e": {"P1": 1.51}}, {"state": "the surface without its Sn atom and 4 F", "formula": "Sn₄₇O₈₄F₂₀", "other_starts_relaxed_by_dft_lie_higher_by_eV": [0.21, 0.46], "bonded_neighbours_Å": {"O109": "Sn85 1.97, Sn90 1.98", "O121": "Sn135 1.94, Sn143 1.95", "O131": "Sn136 1.94, Sn143 1.95", "O123": "Sn139 1.95, Sn133 1.95", "O127": "Sn139 1.95, Sn134 1.95", "Sn139": "O123 1.95, O127 1.95, O110 2.01, O126 2.16, O129 2.16", "Sn143": "O131 1.95, O121 1.95, O111 2.01, O122 2.11, O132 2.11", "Sn133": "O123 1.95, O128 2.04, O117 2.05, O115 2.06, F144 2.09, F149 2.15"}, "gap_eV": {"r²SCAN+rVV10": 1.68, "HSE06-D3(BJ)": 2.74}, "dipole_e_Å": 1.01, "positions_Å": "O109 7.17 0.92 16.01; O121 9.44 0.78 18.42; O123 6.51 -1.29 18.44; O127 4.86 1.07 18.44; O131 7.81 3.11 18.42; Sn133 7.75 -2.73 18.02; Sn139 4.66 -0.83 18.03; Sn143 9.67 2.67 18.02"}, {"state": "SnF₄(PEt₃)₂", "formula": "SnP₂C₁₂H₃₀F₄", "bonded_neighbours_Å": {"Sn1": "F4 1.98, F2 1.99, F3 1.99, F5 1.99, P28 2.57, P6 2.58"}, "bader_charges_e": {"Sn1": 2.41, "F2": -0.77, "F3": -0.78, "F4": -0.77, "F5": -0.78, "P6": 1.67, "P28": 1.69}, "homo_lumo_gap_eV": {"r²SCAN+rVV10": 5.86, "HSE06-D3(BJ)": 6.47}, "positions_Å": "Sn1 10.22 9.93 11.08; F2 11.06 10.83 9.52; F3 9.32 9.04 12.61; F4 9.74 11.69 11.83; F5 10.80 8.16 10.38; P6 8.06 9.85 9.68; C7 8.45 9.71 7.90; C8 9.04 8.35 7.51; C9 7.13 11.41 9.85; C10 7.88 12.63 9.32; C11 6.88 8.53 10.13; C12 7.54 7.21 10.55; H13 7.55 9.93 7.33; H14 9.18 10.50 7.71; H15 9.38 8.39 6.47; H16 8.31 7.56 7.59; H17 9.90 8.10 8.15; H18 6.95 11.53 10.93; H19 6.16 11.29 9.36; H20 8.86 12.71 9.78; H21 7.32 13.54 9.53; H22 8.02 12.57 8.23; H23 6.20 8.40 9.29; H24 6.30 8.93 10.96; H25 8.17 6.81 9.76; H26 6.77 6.48 10.78; H27 8.17 7.37 11.42; P28 12.39 9.90 12.46; C29 12.38 11.14 13.80; C30 11.24 10.90 14.79; C31 12.54 8.26 13.23; C32 13.69 8.08 14.21; C33 13.89 10.18 11.47; C34 13.95 11.58 10.87; H35 12.24 12.11 13.30; H36 13.35 11.15 14.29; H37 11.21 11.70 15.53; H38 10.28 10.87 14.28; H39 11.37 9.96 15.33; H40 11.57 8.07 13.69; H41 12.60 7.56 12.39; H42 14.66 8.24 13.74; H43 13.69 7.06 14.61; H44 13.60 8.77 15.05; H45 14.77 9.98 12.10; H46 13.87 9.42 10.69; H47 13.06 11.78 10.27; H48 14.04 12.35 11.64; H49 14.83 11.67 10.22"}, {"state": "SnF₄", "formula": "SnF₄", "bonded_neighbours_Å": {"Sn1": "F5 1.88, F4 1.88, F2 1.88, F3 1.88"}, "bader_charges_e": {"Sn1": 2.72, "F5": -0.68}}]}, "run_times": ["r²SCAN+rVV10 relaxation in our DFT code, with the learned potential PET-MAD choosing the steps, 6 runs (151 to 156 atoms): 72 to 251 s each on 16 vCPUs (AMD EPYC, Intel Xeon).", "r²SCAN+rVV10 single point in our DFT code, with a search for lower electronic states, 6 runs (151 to 156 atoms): 98 to 173 s each on 16 vCPUs (AMD EPYC).", "search for low forms with the learned potential PET-MAD and D3(BJ), 5 runs (151 to 156 atoms): 1,569 to 5,797 s each on 16 vCPUs (AMD EPYC, Intel Xeon).", "search for low forms with the learned potential PET-MAD and D3(BJ) (156 atoms): 2,001 s on 32 vCPUs (Intel Xeon).", "rev-vdW-DF2 single point in our DFT code, with a search for lower electronic states, 3 runs (151 to 156 atoms): 67 to 197 s each on 16 vCPUs (AMD EPYC, Intel Xeon).", "RPBE single point in our DFT code, with a search for lower electronic states, 3 runs (151 to 156 atoms): 55 to 121 s each on 16 vCPUs (AMD EPYC, Intel Xeon).", "HSE06-D3(BJ) single point in our DFT code, with a search for lower electronic states (156 atoms): 15 s on one H200.", "ωB97M-V single point in our DFT code, with a search for lower electronic states (156 atoms): 35 s on one H200.", "search for a molecule's low forms with the learned potential OrbMol-v2, 3 runs (5 to 49 atoms): 13 to 218 s each on 8 vCPUs (AMD EPYC, Intel Xeon).", "r²SCAN+rVV10 relaxation of a molecule in our DFT code, with the learned potential OrbMol-v2 choosing the steps, 4 runs (5 to 49 atoms): 15 to 115 s each on 16 vCPUs (AMD EPYC, Intel Xeon).", "r²SCAN+rVV10 single point of a molecule in our DFT code, with a search for lower electronic states, 3 runs (5 to 22 atoms): 35 to 63 s each on 8 vCPUs (AMD EPYC).", "rev-vdW-DF2 single point of a molecule in our DFT code, with a search for lower electronic states, 2 runs (5 to 22 atoms): 20 to 40 s each on 8 vCPUs (AMD EPYC).", "RPBE single point of a molecule in our DFT code, with a search for lower electronic states, 2 runs (5 to 22 atoms): 10 to 18 s each on 8 vCPUs (AMD EPYC).", "HSE06-D3(BJ) single point of a molecule in our DFT code, with a search for lower electronic states, 2 runs (5 to 22 atoms): 10 to 15 s each on one H200.", "ωB97M-V single point of a molecule in our DFT code, with a search for lower electronic states, 2 runs (5 to 22 atoms): 13 to 21 s each on one H200.", "HSE06-D3(BJ) single point in our DFT code, with a search for lower electronic states, 2 runs (151 atoms): 732 to 964 s each on 16 vCPUs (AMD EPYC, Intel Xeon).", "ωB97M-V single point in our DFT code, with a search for lower electronic states, 2 runs (151 atoms): 1,204 to 1,850 s each on 16 vCPUs (AMD EPYC, Intel Xeon).", "r²SCAN+rVV10 single point of a molecule in our DFT code, with a search for lower electronic states (49 atoms): 188 s on 16 vCPUs (Intel Xeon).", "rev-vdW-DF2 single point of a molecule in our DFT code, with a search for lower electronic states (49 atoms): 97 s on 16 vCPUs (Intel Xeon).", "RPBE single point of a molecule in our DFT code, with a search for lower electronic states (49 atoms): 47 s on 16 vCPUs (Intel Xeon).", "HSE06-D3(BJ) single point of a molecule in our DFT code, with a search for lower electronic states (49 atoms): 27 s on one H100.", "ωB97M-V single point of a molecule in our DFT code, with a search for lower electronic states (49 atoms): 45 s on one H100."]}